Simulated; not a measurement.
{"material": "amorphous SiO₂/largely crystalline HfO₂ with an oxide layer of 50% Hg and 50% Sc", "family": "dipole layers between amorphous silica and largely crystalline hafnia", "design": {"dopant": "Sc", "codopant": "Hg", "share": 50}, "added_cations_1e14_per_cm2": {"Hg": 3.63, "Sc": 3.63}, "method": "Learned potentials made this structure. NEP89 quenched the two films, and PET-MAD relaxed them, and then, with every mass set to 25 u, melted the middle of the stack at 5000 K, held it at 3200 K for 4.5 ps, cooled it to 1400 K in 9 ps and then to 100 K, and relaxed it. r²SCAN at 500 eV (PAW, Γ point, dipole correction) then relaxed it for up to 12 steps, towards 0.12 eV/Å. Atoms tagged 0 stayed where the potentials put them, and those tagged 2 moved as one body. The undoped stacks' and crystalline oxides' values were calculated beforehand in the DFT code, with the same PAW files. A threshold shift is the vacuum step of a blank, which is the same stack with a layer of HfO₂, less this stack's.", "check_against_measurements": "This method missed its check: for six elements, differences between mean shifts were 0.32 V off, where 0.25 was allowed and predicting no change gives 0.44. That supports a large change's direction, and not its size. The other quantities are unchecked. No measured shift was compared for Hg. Measured with Sc alone, in other stacks: −0.05 V for a whole film of its oxide, with fixed charge taken out (Adachi et al., ECS Transactions 11(4), 157, 2007).", "limits": "There is no silicon channel, gate metal or fixed charge, and the layer was put at the interface by hand. The potentials have no explicit long-range electrostatics. PET-MAD's energies favour large dipoles more than r²SCAN's do, so it probably exaggerates differences between layers. The slab's free faces can set its gap. The melt's height is fixed by an assumed volume for each oxide, which the added thickness mostly repeats.", "note": "This is one small glass. Its step scatters from glass to glass by 0.6 to 1.2 V, depending on the layer, so only the mean of many is a prediction. A state's shares are as the DFT code divides it among the atoms, and another division would give other shares.", "zero_of_the_shifts": "The blank only adds HfO₂ to HfO₂, which should shift nothing, yet its vacuum step lies 0.26 ± 0.05 V from that of the stack with no layer, for an unknown cause. So the zero of these shifts is unsure by about that much, and those from the blank were mostly more negative than the measured ones.", "left_out_of_the_mean_because": "the gap was under 0.2 eV", "r2SCAN": {"vacuum_step_hafnia_less_silica_eV": -1.6, "slab_gap_eV": 0.065, "highest_filled_state_shares": {"O": 0.94, "Si": 0.0, "Hf": 0.04, "Sc": 0.0, "Hg": 0.01}, "lowest_empty_state_shares": {"O": 0.58, "Si": 0.01, "Hf": 0.02, "Sc": 0.01, "Hg": 0.39}, "threshold_shift_V": -0.026, "largest_force_left_eV_per_angstrom": 0.255, "dopants": {"Hg": {"effective_coordination_number": 2.46, "oxygen_bond_angstrom": 2.102, "share_of_its_oxygens_on_Si": 0.5, "share_of_its_oxygens_on_Hf": 0.8}, "Sc": {"effective_coordination_number": 4.92, "oxygen_bond_angstrom": 2.063, "share_of_its_oxygens_on_Si": 0.3, "share_of_its_oxygens_on_Hf": 0.85}}, "Si_O_Si_bridges": 41, "oxygens_on_one_Si": 15, "O_O_bonds": 0}, "structure_from_the_learned_potentials": {"cell_angstrom": [10.5, 10.5, 29.0], "elements": "O Si O O O O O O O O O O O Si Si Si O O Si Si O O O O Si Si O Si Si O Si O Si O O O O Si O Si Si O O O Si O O O O O Si O O O O O O O Si O Si O Si O O Si Si Si Si O O O O Hf O O O Hf O O O Hf O O Hf O O Hf Hf O O Hf O O O O Hf O O O O Hf Hf O Hf O Hf Hf O Hf O O O Hf O O Hf O O Hf O O O Hf Hf O Hf O O O O Hf Hf O O Hf O O O O O Hf O O O O O Sc Hg O Sc O O O O Sc O Hg Hg Hg O Sc", "tags": "100110001110111100110010000011100110110001111101011010011110000111001100121121222111221122211111122121222221211212221121221121112212211221112221111111111111111111", "positions_angstrom": [[9.854, 10.347, 12.007], [8.002, 7.991, 6.08], [7.133, 3.147, 7.451], [8.018, 6.448, 9.435], [1.241, 6.496, 10.589], [8.863, 3.274, 5.543], [6.727, 7.056, 5.693], [1.797, 2.548, 8.53], [10.104, 7.576, 12.408], [5.153, 5.534, 13.073], [1.573, 5.892, 13.15], [3.029, 1.208, 6.616], [1.245, 9.193, 11.165], [5.686, 10.248, 11.93], [9.588, 3.565, 11.838], [0.09, 9.921, 17.291], [7.755, 9.486, 5.418], [6.931, 1.698, 5.194], [4.871, 4.731, 11.523], [4.125, 8.415, 18.99], [6.109, 5.636, 7.826], [7.339, 0.576, 7.554], [10.358, 3.038, 10.497], [2.779, 5.827, 8.431], [5.842, 5.8, 6.239], [6.678, 1.872, 8.321], [9.803, 2.257, 7.998], [6.895, 0.259, 5.995], [4.633, 8.829, 9.415], [9.832, 5.155, 11.81], [0.482, 6.241, 12.02], [10.271, 7.116, 8.211], [10.006, 3.238, 6.68], [4.292, 10.439, 12.722], [7.92, 7.901, 15.914], [5.298, 10.439, 5.998], [5.824, 5.774, 10.603], [6.794, 2.457, 11.159], [10.113, 4.796, 7.126], [2.876, 5.554, 6.832], [8.895, 7.682, 8.869], [7.302, 1.833, 9.772], [7.969, 3.356, 11.765], [5.243, 9.939, 10.416], [10.141, 8.836, 11.416], [0.528, 0.686, 9.767], [8.03, 8.326, 7.664], [5.542, 3.385, 10.82], [1.516, 6.285, 6.247], [0.685, 0.424, 16.19], [0.829, 0.283, 11.308], [4.183, 9.732, 8.163], [6.39, 1.214, 12.114], [0.881, 2.665, 6.031], [4.234, 6.1, 6.108], [9.254, 8.659, 10.082], [5.515, 7.844, 18.347], [1.776, 1.248, 12.089], [2.739, 6.393, 9.965], [3.01, 3.944, 6.638], [10.464, 6.344, 6.787], [6.355, 4.455, 5.423], [4.367, 0.51, 7.201], [9.017, 2.476, 18.225], [3.452, 7.863, 9.981], [6.41, 6.366, 9.252], [2.219, 2.569, 6.95], [7.271, 3.165, 5.838], [0.362, 2.177, 9.225], [5.83, 7.855, 9.01], [9.401, 7.14, 5.781], [5.075, 1.674, 8.104], [0.32, 8.38, 16.755], [9.139, 10.135, 23.378], [4.224, 9.957, 19.465], [0.32, 4.908, 19.936], [5.639, 8.671, 21.985], [9.046, 6.197, 19.692], [2.139, 0.894, 21.798], [2.14, 3.419, 21.987], [7.39, 0.928, 23.754], [9.557, 6.825, 16.499], [3.747, 5.102, 19.427], [0.401, 3.217, 16.334], [7.388, 7.552, 22.275], [3.888, 6.179, 23.746], [6.64, 9.043, 12.396], [3.634, 4.504, 17.472], [2.14, 10.136, 23.38], [3.89, 8.987, 23.806], [9.137, 0.888, 21.795], [5.712, 0.976, 19.722], [8.645, 7.511, 18.202], [6.01, 2.002, 17.981], [0.621, 10.353, 18.805], [2.188, 3.118, 14.393], [7.227, 8.946, 17.747], [3.89, 0.929, 23.75], [2.14, 8.669, 21.987], [3.95, 2.006, 20.156], [5.64, 6.145, 21.793], [0.254, 3.679, 18.381], [3.889, 2.304, 22.279], [9.139, 3.414, 21.99], [5.639, 4.888, 23.375], [7.386, 3.738, 23.805], [3.888, 7.555, 22.277], [2.024, 1.93, 16.146], [7.388, 8.986, 23.802], [1.978, 6.25, 19.602], [7.471, 4.769, 19.546], [0.391, 3.736, 23.805], [7.425, 2.034, 20.209], [5.64, 10.137, 23.378], [9.141, 8.666, 21.987], [0.387, 6.177, 23.755], [9.068, 0.913, 19.476], [5.658, 4.896, 17.7], [9.143, 6.138, 21.794], [2.282, 1.096, 19.391], [2.134, 6.143, 21.796], [3.89, 3.738, 23.804], [1.681, 5.35, 17.787], [3.031, 4.822, 13.904], [0.389, 7.549, 22.28], [9.321, 5.131, 17.703], [7.243, 3.635, 17.892], [3.071, 0.627, 17.563], [0.39, 8.985, 23.806], [7.389, 6.18, 23.746], [9.697, 5.724, 14.905], [2.139, 4.887, 23.378], [7.388, 2.301, 22.28], [3.427, 5.31, 10.966], [3.981, 2.884, 16.401], [0.39, 2.3, 22.279], [5.639, 3.421, 21.984], [0.336, 7.398, 20.145], [3.399, 0.859, 14.967], [2.095, 2.784, 18.204], [5.642, 0.895, 21.798], [9.139, 4.886, 23.378], [0.387, 0.926, 23.75], [7.253, 10.137, 19.402], [6.041, 9.952, 16.525], [8.993, 10.206, 17.614], [7.596, 3.736, 15.789], [4.754, 0.964, 16.523], [7.292, 8.552, 14.166], [0.376, 2.06, 20.039], [9.599, 3.799, 15.01], [9.986, 2.986, 13.266], [7.345, 7.222, 20.275], [3.997, 3.547, 12.626], [2.78, 7.885, 18.219], [3.269, 1.761, 13.172], [3.88, 7.433, 20.259], [6.36, 4.657, 14.475], [2.676, 7.857, 16.078], [3.332, 9.021, 13.954], [3.562, 5.522, 15.681], [5.751, 5.98, 19.64]]}, "structure_after_r2SCAN": {"cell_angstrom": [10.5, 10.5, 29.0], "elements": "O Si O O O O O O O O O O O Si Si Si O O Si Si O O O O Si Si O Si Si O Si O Si O O O O Si O Si Si O O O Si O O O O O Si O O O O O O O Si O Si O Si O O Si Si Si Si O O O O Hf O O O Hf O O O Hf O O Hf O O Hf Hf O O Hf O O O O Hf O O O O Hf Hf O Hf O Hf Hf O Hf O O O Hf O O Hf O O Hf O O O Hf Hf O Hf O O O O Hf Hf O O Hf O O O O O Hf O O O O O Sc Hg O Sc O O O O Sc O Hg Hg Hg O Sc", "tags": "100110001110111100110010000011100110110001111101011010011110000111001100121121222111221122211111122121222221211212221121221121112212211221112221111111111111111111", "positions_angstrom": [[9.818, 10.349, 12.02], [8.002, 7.991, 6.08], [7.133, 3.147, 7.451], [8.02, 6.452, 9.44], [1.215, 6.474, 10.582], [8.863, 3.274, 5.543], [6.727, 7.056, 5.693], [1.797, 2.548, 8.53], [10.091, 7.587, 12.415], [5.149, 5.507, 13.075], [1.581, 5.926, 13.134], [3.029, 1.208, 6.616], [1.221, 9.209, 11.179], [5.588, 10.224, 11.991], [9.601, 3.555, 11.863], [0.294, 10.185, 17.368], [7.755, 9.486, 5.418], [6.931, 1.698, 5.194], [4.879, 4.73, 11.482], [4.233, 8.801, 19.019], [6.109, 5.636, 7.826], [7.339, 0.576, 7.554], [10.38, 3.066, 10.517], [2.779, 5.827, 8.431], [5.842, 5.8, 6.239], [6.678, 1.872, 8.321], [9.803, 2.257, 7.998], [6.895, 0.259, 5.995], [4.596, 8.838, 9.427], [9.805, 5.157, 11.863], [0.459, 6.254, 12.008], [10.271, 7.116, 8.211], [10.006, 3.238, 6.68], [4.235, 10.417, 12.868], [7.942, 8.104, 15.978], [5.298, 10.439, 5.998], [5.856, 5.739, 10.595], [6.796, 2.403, 11.186], [10.113, 4.796, 7.126], [2.876, 5.554, 6.832], [8.895, 7.682, 8.869], [7.278, 1.793, 9.79], [7.992, 3.267, 11.81], [5.112, 9.944, 10.49], [10.122, 8.844, 11.416], [0.528, 0.716, 9.8], [8.03, 8.326, 7.664], [5.559, 3.36, 10.868], [1.516, 6.285, 6.247], [0.914, 0.616, 16.214], [0.795, 0.29, 11.334], [4.183, 9.732, 8.163], [6.329, 1.183, 12.157], [0.881, 2.665, 6.031], [4.234, 6.1, 6.108], [9.239, 8.66, 10.089], [5.621, 8.22, 18.375], [1.716, 1.246, 12.17], [2.715, 6.409, 9.946], [3.01, 3.944, 6.638], [10.464, 6.344, 6.787], [6.355, 4.455, 5.423], [4.367, 0.51, 7.201], [9.114, 2.778, 18.264], [3.397, 7.882, 9.962], [6.415, 6.374, 9.244], [2.219, 2.569, 6.95], [7.271, 3.165, 5.838], [0.36, 2.196, 9.225], [5.819, 7.87, 9.078], [9.401, 7.14, 5.781], [5.075, 1.674, 8.104], [0.463, 8.603, 16.753], [9.269, 10.512, 23.415], [4.344, 10.329, 19.539], [0.499, 5.279, 19.879], [5.769, 9.049, 22.022], [9.178, 6.548, 19.742], [2.269, 1.272, 21.835], [2.27, 3.797, 22.023], [7.52, 1.306, 23.791], [9.579, 7.06, 16.51], [3.84, 5.445, 19.444], [0.513, 3.463, 16.399], [7.518, 7.93, 22.311], [4.018, 6.556, 23.783], [6.527, 8.998, 12.446], [3.771, 4.782, 17.542], [2.27, 10.514, 23.416], [4.02, 9.364, 23.843], [9.267, 1.266, 21.832], [5.835, 1.343, 19.78], [8.864, 7.867, 18.25], [6.092, 2.393, 18.028], [0.878, 10.636, 18.837], [2.236, 3.218, 14.392], [7.374, 9.26, 17.832], [4.02, 1.306, 23.786], [2.27, 9.047, 22.024], [4.091, 2.394, 20.188], [5.77, 6.523, 21.83], [0.338, 3.953, 18.422], [4.019, 2.681, 22.316], [9.269, 3.792, 22.027], [5.77, 5.265, 23.412], [7.516, 4.116, 23.841], [4.018, 7.932, 22.313], [2.144, 2.207, 16.213], [7.518, 9.364, 23.838], [2.119, 6.673, 19.667], [7.558, 5.145, 19.593], [0.521, 4.113, 23.841], [7.554, 2.395, 20.232], [5.77, 10.515, 23.415], [9.271, 9.043, 22.023], [0.517, 6.554, 23.791], [9.169, 1.244, 19.55], [5.757, 5.228, 17.702], [9.273, 6.516, 21.83], [2.442, 1.46, 19.471], [2.264, 6.52, 21.833], [4.02, 4.115, 23.841], [1.848, 5.83, 17.725], [3.071, 4.896, 13.82], [0.519, 7.927, 22.317], [9.37, 5.406, 17.751], [7.376, 4.0, 17.951], [3.285, 1.058, 17.634], [0.52, 9.363, 23.843], [7.519, 6.557, 23.783], [9.871, 5.933, 14.976], [2.269, 5.264, 23.414], [7.518, 2.679, 22.317], [3.442, 5.364, 10.973], [4.117, 3.247, 16.289], [0.52, 2.678, 22.315], [5.769, 3.798, 22.021], [0.462, 7.765, 20.172], [3.531, 1.04, 15.046], [2.26, 3.199, 18.221], [5.772, 1.272, 21.834], [9.27, 5.264, 23.415], [0.517, 1.304, 23.787], [7.386, 10.507, 19.43], [6.261, 10.344, 16.608], [9.204, 10.479, 17.683], [7.73, 4.01, 15.808], [4.962, 1.335, 16.576], [7.234, 8.634, 14.216], [0.511, 2.404, 20.026], [9.723, 3.99, 15.01], [10.02, 3.043, 13.319], [7.47, 7.613, 20.27], [3.925, 3.576, 12.55], [2.876, 8.331, 18.26], [3.253, 1.812, 13.136], [4.012, 7.792, 20.28], [6.455, 4.781, 14.454], [2.392, 7.495, 16.219], [3.33, 9.372, 14.535], [3.557, 5.822, 15.624], [5.86, 6.353, 19.705]]}, "run_times": ["melt and quench of 2 cells with the learned potential PET-MAD, 64 runs (162 atoms): 2,800 to 8,957 s each on 4 vCPUs (AMD EPYC, Intel Xeon).", "r²SCAN relaxation, 122 runs (162 atoms): 133 to 1,452 s each on 16 vCPUs (AMD EPYC, Intel Xeon).", "HSE06 single point, 2 runs (162 atoms): 422 to 810 s each on 16 vCPUs (AMD EPYC, Intel Xeon)."]}